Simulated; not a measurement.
{"formula": "SrYBO4", "space_group": "P2_1/m", "property": "band gap", "method": {"name": "HSE06, without phonons or spin–orbit coupling, but for the values that name the coupling", "program": "dft"}, "notes": ["HSE06's band edges were sought on its k-mesh, at points where the ground state's bands lie at or near their edges, and where its own levels pointed to a narrower gap. So a place that symmetry doesn't fix is usually taken from those bands, and is only rough.", "Coordinates of k are in the reciprocal axes of the conventional cell."], "caution": "The crystal's structure or ground state is in some doubt; see the notes after the results.", "values": {"band_gap_eV": 6.13, "gap_type": "indirect", "valence_top_at": "Γ", "conduction_bottom_at": "near k = (0.42, 0, 0)", "least_direct_gap_eV": 6.24, "least_direct_gap_at": "near k = (0.29, 0, −0.01)", "band_gap_with_spin_orbit_eV": 6.13}, "structure": {"cell": {"a": 5.016, "b": 5.213, "c": 6.773, "beta": 108.11}, "sites": [["Sr", "2e", 0.2023, 0.25, 0.4256], ["Y", "2e", 0.2826, 0.25, 0.961], ["B", "2e", 0.714, 0.25, 0.8051], ["O", "2e", 0.8728, 0.25, 0.0358], ["O", "2e", 0.9048, 0.25, 0.6759], ["O", "4f", 0.4723, 0.5226, 0.2348]], "relaxed_in": "r²SCAN", "starting_structure": "a calculated one from the Alexandria database"}, "ground_state": {"method": "r²SCAN", "program": "dft", "energy_above_hull_meV_per_atom": 62, "band_gap_eV": 5.06, "magnetic_order": "none"}, "notes_on_the_results": {"notes": ["Spin–orbit coupling doesn't change the gap in r²SCAN on this structure, and so is taken not to change HSE06's.", "The remaining notes are on the crystal's structure and ground state.", "The crystal lies 62 meV per atom above another structure of this formula, one built by analogy with a form of CaYBO₄, in space group Pnma."], "on_the_method": {"known_error": "In our tests on 19 crystals other than halides to which it gave over 6 eV, HSE06 missed the measured gap, mostly an edge of absorption, by 0.65 eV on average, and was usually too narrow."}}, "run_times": {"this_property": ["HSE06 single point with band energies (14 atoms, 30 k-points, bands at 8 k-points): 11 s on 16 vCPUs (AMD EPYC).", "r²SCAN+SOC single point with band energies (14 atoms, 60 k-points, with a search for the band edges over many further k-points): 16 s on 16 vCPUs (AMD EPYC).", "Together these used 7.2 vCPU-minutes.", "Of these, the runs added for a study of the band edges with spin–orbit coupling (methods run: r²SCAN+SOC) used 4.3 vCPU-minutes.", "A calculation may also rest on runs that weren't added for it."]}}